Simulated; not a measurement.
{"formula": "Ag2BiTeO6", "space_group": "R-3", "property": "plasma frequency and Fermi velocity", "method": {"name": "r²SCAN", "program": "The DFT code and BoltzTraP2 26.3.1", "known_error": "In our tests on 28 metals, its plasma frequencies missed the measured ones by 13% in the median and were mostly too high, most of all in the magnets Fe and FeSn, at 1.7 and 2.6 times the measured."}, "notes": ["BoltzTraP2 interpolated the bands from 294 irreducible k-points. The sums over the Fermi surface are at 300 K, without spin–orbit coupling. The plasma frequency is Drude's, unscreened. All electrons are taken to have one mean free path λ, which isn't calculated. Correlations that make electrons heavier are left out.", "These are the figures of the magnetic order that is given, and can change much with that order.", "The remaining notes are on the crystal's structure and ground state.", "Without a U, r²SCAN can turn an insulating oxide or halide with moments into a metal.", "r²SCAN can give a metal moments that are too large, or that the real one lacks, and can choose the wrong order."], "caution": "The crystal's structure or ground state is in some doubt; see the notes after the results.", "values": {"plasma_frequency_eV": 1.35, "rms_fermi_velocity_1e5_m_per_s": 1.47, "resistivity_times_mean_free_path_1e-16_ohm_m2": 42.5, "lowest_plasma_frequency_eV": 1.04, "highest_plasma_frequency_eV": 1.48, "resistivity_times_mean_free_path_along_best_axis_1e-16_ohm_m2": 36.5, "resistivity_times_mean_free_path_along_worst_axis_1e-16_ohm_m2": 63.2, "spin_polarisation_of_current_percent": -12}, "structure": {"cell": {"a": 5.718, "c": 14.117}, "sites": [["Ag", "6c", 0, 0, 0.25], ["Bi", "3a", 0, 0, 0], ["Te", "3b", 0, 0, 0.5], ["O", "18f", 0.0347, 0.4124, 0.2452]], "relaxed_in": "r²SCAN", "starting_structure": "a calculated one from the Alexandria database"}, "ground_state": {"method": "r²SCAN", "program": "dft", "energy_above_hull_meV_per_atom": 77, "magnetic_order": "ferromagnetic", "kind_of_order_is_decided_in_this_method": false}, "notes_on_the_results": {"notes": ["The plasma frequency is 1.48 eV in the ab plane and 1.04 along c, with a root mean square of 1.35.", "The resistivity times λ is 36.5 × 10⁻¹⁶ Ω m² in the ab plane and 63.2 along c, with a harmonic mean of 42.5.", "The mean plasma frequency is 0.89 eV for the majority spin and 1.01 eV for the minority spin, which add in squares. In these sums the two spins have 0.18 and 0.25 states per eV and atom, with root-mean-square velocities of 1.51 and 1.45 × 10⁵ m/s. With one relaxation time, the current's spin polarisation is 12%, in favour of the minority spin.", "The remaining notes are on the crystal's structure and ground state.", "The magnetic order is undecided, since the lowest states are too close to rank with confidence."]}, "run_times": {"this_property": ["r²SCAN single point with band energies, 3 runs (10 atoms, 9×9×9 k-mesh, spin-polarised): from 14 s (bands at 90 k-points) to 41 s (bands at 320 k-points) on 16 vCPUs (AMD EPYC), summing to 76 s.", "BoltzTraP2, band interpolation and Boltzmann transport, 2 runs (10 atoms, 8 bands): 5 s (90 irreducible k-points) and 6 s (294 irreducible k-points) on 4 vCPUs (AMD EPYC).", "Together these used 21 vCPU-minutes."]}}